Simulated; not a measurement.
{"title": "H₂O breaking the Si–O back bond of (*O)₃Si(OH), on α-cristobalite SiO₂(101) with 4.9 NH₂ per nm²", "sort": "cleavage of a back bond", "process": "chemical etching, by neutral molecules or atoms in a vacuum, with no ions, light or solvent", "equation": "(*O)₃Si(OH) + H₂O(g) → (*O)₂Si(OH)₂ + *OH", "notation": "A star marks an atom that is bound to the rest of the solid, a dot a dangling bond, and (g) one molecule or atom in the gas.", "surface": "α-cristobalite SiO₂(101) with 4.9 NH₂ per nm². On the reacting Si atom, OH took the place of NH₂.", "molecules": ["H₂O, water"], "series": [{"series": "A molecule breaks one of a surface atom's bonds (the etchant: H₂O; the surface: α-cristobalite SiO₂(101) with 4.9 NH₂ per nm²; the site: 1; the bond: to *O (a back bond); the atom's end groups: (OH); the atom's bonds to the solid: 3)", "what_changes": "the proton's relay", "here": "none"}, {"series": "A molecule breaks one of a surface atom's bonds (the etchant: H₂O; the proton's relay: none; the surface: α-cristobalite SiO₂(101) with 4.9 NH₂ per nm²; the site: 1; the bond: to *O (a back bond); the atom's bonds to the solid: 3)", "what_changes": "the atom's end groups", "here": "(OH)"}, {"series": "A molecule breaks one of a surface atom's bonds (the etchant: H₂O; the proton's relay: none; the atom's end groups: (OH); the atom's bonds to the solid: 3; the kind of bond: one to the solid)", "what_changes": "the surface and its site, and where an atom has unlike bonds the one that breaks", "here": "α-cristobalite SiO₂(101) with 4.9 NH₂ per nm²; site 1; (*O)₃Si(OH); bond to *O (a back bond)"}, {"series": "A molecule breaks one of a surface atom's bonds (the etchant: H₂O; the proton's relay: none; the surface: α-cristobalite SiO₂(101) with 4.9 NH₂ per nm²; the site: 1; the atom's end groups at first: (OH); the kind of bond: one to the solid; the earlier steps' gas: H₂O)", "what_changes": "the number of earlier steps on that atom", "here": "0, (*O)₃Si(OH), bond to *O (a back bond)"}], "method": {"slab": "The slab was cut from the bulk crystal, with two sheets of tetrahedra. Its lowest layers are held at the bulk's places, and their cut bonds are capped with H. Its top was annealed with the learned potential PET-MAD-S 1.6, and r²SCAN+rVV10 then chose among several forms. For this record DFT relaxed all but the 40 held atoms of the slab's 119 (Si₃₂N₇H₂₃O₅₇), in a periodic cell of 12.86 by 12.86 Å at 99° (1.63 nm²) that is 25 Å high. The cell's sides and the held atoms' places were set beforehand, with our DFT code, another plane-wave PAW code.", "dft": "Plane-wave PAW DFT in VASP 6.6.1, with a cutoff of 500 eV, the Γ point alone, Gaussian smearing of 0.01 eV and a dipole correction. Each gas is one molecule in a box, at the same cutoff. The PAW datasets are VASP's H_GW, N_GW_new, O_GW_new and Si, whose projectors are applied in real space on slabs. Structures were converged on r²SCAN+rVV10's own forces, to 0.03 eV/Å unless a doubt says otherwise, by our optimiser, in which a learned potential only chooses the next point. Each energy is then a single point from a fresh start, with its total moment held at a whole number. Where a closed shell on a slab had orbitals that polarise easily, or a narrow gap, a start with opposed moments was tried too, and a triplet if that won, if the gap was narrow or, in r²SCAN+rVV10, if one atom had filled and empty levels close together. A molecule with a small gap was tried at other total moments. Other methods began from r²SCAN+rVV10's moments, and on a slab kept an open shell's total. The lowest state is given, and that search can miss a lower one. The values in HSE06-D3(BJ), rev-vdW-DF2 and RPBE are such single points on r²SCAN+rVV10's structures, and not those methods' own minima or saddles. RPBE has no dispersion term, so can put a state that dispersion binds, as it does a large adsorbed molecule, far too high. Short launches in RPBE start each run, seed its spins, and print the charges of r²SCAN+rVV10's orbitals, which they then hold still. Their energies and forces, of which VASP can warn, aren't used. HSE06's exact exchange is on VASP's coarser grid (PRECFOCK = Fast), which by an estimate puts about 1% of such cases off by 0.02 to 0.05 eV, or over 10% of a small value.", "search": "Paths were searched with the potential PET-MAD (PET-MAD-S 1.6, learned from r²SCAN without spin), with D3(BJ) added. From 3 choices of reacting atoms it relaxed 173 poses with the bonds half made, tried to climb from 23 of them to saddles, and drove the bonds from 16 other starts, and found 37 paths, repeats included. 9 of the lowest paths were then tried in DFT. The record gives one that runs downhill from the gas if there is one, and otherwise the lowest, preferring those without side reactions. Each saddle has a negative curvature in DFT, and was followed down on both sides. A lower path, or another reaction altogether, may exist. Any barrier between the gas and the path's start wasn't searched for in DFT. Beside those counts, a second search from 35 new starts, with another learned potential, offered DFT two further paths. The path that is given came from it. The lowest product was also sought by a second search, from new starts.", "clusters": "A value “on a cluster” is the slab's in HSE06-D3(BJ), plus the named method's less HSE06-D3(BJ)'s on H8O5Si2, which is cut from each structure around the reacting atoms, with H on its 5 cut bonds. A gas is its own cluster. Those runs are PySCF's, all-electron and scalar-relativistic (X2C), with density fitting and no counterpoise correction. The functionals are in x2c-TZVPPall with added diffuse functions, and the VV10 and rVV10 terms are evaluated on densities that were converged without them. CCSD(T) is on restricted Hartree–Fock orbitals in x2c-TZVPPall, with a frozen core, and without the empty natural orbitals that MP2 and HSE06 hardly fill. MP2 adds those orbitals and the step to x2c-QZVPPall with diffuse functions, without extrapolating. Whatever the cluster leaves out, such as most of a molecule's binding by dispersion, stays the hybrid's. As a test of the cut, the change from r²SCAN+rVV10 to HSE06-D3(BJ) in the barrier differs by 0.02 eV between cluster and slab, or 1% of that value. In six steps of deposition, ωB97M-V's values on a cluster lay a mean 0.07 eV (6%) from its values on the whole slab in our DFT code, mostly binding more, and 0.19 eV (25%) for one adsorption.", "zero_point_terms": "They are harmonic, from the vibrations of 10 atoms at and around the reacting bonds, with all the others held. DFT's are from central differences of 0.03 Å, which soften the turning of an X–H, so that a free H₂'s or HF's reads up to about 200i cm⁻¹. "}, "known_errors": ["Where 17 saddles from the same search were set against experiments, mostly for small molecules on silicon and metals, r²SCAN+rVV10's energy from the gas was off by 0.38 eV on average (70% of their mean size), and too low in 16. Against seven measured activation energies of eliminations from silanes, halodisilanes and germanes in the gas, r²SCAN+rVV10 with zero-point terms was off by 0.18 eV on average (8%), and missed our mark on the changes between like reactions (0.28 eV off, or about 100% of their mean size). On those molecules ωB97M-V (7%) and CCSD(T) (5%) met our marks. The highest step of one atom's removal didn't predict the measured activation energies of eight whole etches of Si and SiO₂, and missed our mark. Three of those, all by halogens or their atoms, had a stage for which no path to a stable product was found, and the other five were off by 0.8 eV on average (about 80%). These checks, and any counts of repeated searches, are from calculations in our DFT code, another code. The quickest 26 of 28 steps that were searched afresh in both codes had the same sort of outcome, though in one a search found only a part of the path. Their r²SCAN+rVV10 barriers and other energies differed by a mean 0.018 eV (under 2%), and by at most 0.05 eV but for two reaction energies (0.13 and 0.28 eV), whose searches probably found different products. The other 2 weren't compared.", "In a random 44 steps with a whole barrier, a harder search from another seed moved that by a mean 0.04 eV (3%), and lowered no highest saddle by over 0.05 eV, but in two it found only a barrier 0.3 or 0.5 eV (5 or 48%) higher. Of eight with a partial or stray path, it lowered one by 1.05 eV (75% of those barriers' mean). Of 11 with no barrier, it gave a saddle in one. ", "Energies are electronic ones, extrapolated to no smearing, with no zero-point, thermal or entropy terms and no spin–orbit coupling. They hold for this slab and coverage, and the slab's size wasn't varied for this case."], "doubts": ["Some of these results are doubtful; see the notes after them."], "reacting_bonds": {"mechanism_searched": "The reacting Si atom gains OH, and the O atom from which it parts gains H.", "site_and_mechanism": "directly", "bonds_to_form": ["Si81–O120", "O57–H121"], "bonds_to_break": ["O120–H121", "Si81–O57"]}, "outcome": "One saddle was found on the path.", "values": [{"quantity": "barrier", "definition": "The energy of the saddle less that of the adsorbed complex. The path itself starts 0.30 eV above the latter, and no barrier between those two was calculated.", "eV": {"r²SCAN+rVV10": 1.73, "CCSD(T) on a cluster": 1.96, "HSE06-D3(BJ)": 1.84, "rev-vdW-DF2": 1.63, "RPBE": 1.92, "ωB97M-V on a cluster": 1.85}, "agreement": "The slab's 3 methods with dispersion span 0.21 eV, or 12% of r²SCAN+rVV10's value.", "zero_point_term_to_add_eV": {"r²SCAN+rVV10": -0.13}}, {"quantity": "saddle's energy from the gas", "definition": "The energy of the saddle less that of the reactants apart. It's negative where the saddle lies below the gas's level.", "eV": {"r²SCAN+rVV10": 1.15, "CCSD(T) on a cluster": 1.45, "HSE06-D3(BJ)": 1.29, "rev-vdW-DF2": 1.12, "RPBE": 1.67, "ωB97M-V on a cluster": 1.33}, "agreement": "The slab's 3 methods with dispersion agree on the sign, and span 0.17 eV, or 15% of r²SCAN+rVV10's value. RPBE, without dispersion, has the same sign as r²SCAN+rVV10.", "zero_point_term_to_add_eV": {"r²SCAN+rVV10": -0.01}}, {"quantity": "reverse barrier", "definition": "The energy of the saddle less that of the path's end.", "eV": {"r²SCAN+rVV10": 1.29, "CCSD(T) on a cluster": 1.4, "HSE06-D3(BJ)": 1.3, "rev-vdW-DF2": 1.17, "RPBE": 1.26, "ωB97M-V on a cluster": 1.34}, "agreement": "The slab's 3 methods with dispersion span 0.13 eV, or 10% of r²SCAN+rVV10's value.", "zero_point_term_to_add_eV": {"r²SCAN+rVV10": -0.11}}, {"quantity": "adsorption energy", "definition": "The energy of the adsorbed complex less that of the reactants apart. It's negative where the gas binds, before it reacts. Only places near the reacting sites were searched.", "eV": {"r²SCAN+rVV10": -0.58, "CCSD(T) on a cluster": -0.51, "HSE06-D3(BJ)": -0.55, "rev-vdW-DF2": -0.51, "RPBE": -0.25, "ωB97M-V on a cluster": -0.52}, "agreement": "The slab's 3 methods with dispersion agree on the sign, and span 0.07 eV, or 12% of r²SCAN+rVV10's value. RPBE, without dispersion, has the same sign as r²SCAN+rVV10.", "zero_point_term_to_add_eV": {"r²SCAN+rVV10": 0.12}}, {"quantity": "reaction energy", "definition": "The energy of the path's end less that of the reactants apart. It's negative where the step releases energy. The product is the minimum in which this path ends, and may not be the lowest.", "eV": {"r²SCAN+rVV10": -0.13, "CCSD(T) on a cluster": 0.05, "HSE06-D3(BJ)": -0.01, "rev-vdW-DF2": -0.05, "RPBE": 0.41, "ωB97M-V on a cluster": -0.02}, "agreement": "The slab's 3 methods with dispersion agree on the sign, and span 0.12 eV, or 92% of r²SCAN+rVV10's value. RPBE, without dispersion, has the opposite sign to r²SCAN+rVV10. CCSD(T) on a cluster has the opposite sign to r²SCAN+rVV10.", "zero_point_term_to_add_eV": {"r²SCAN+rVV10": 0.1}}], "rate_constants": {"about": "log₁₀ of rates in s⁻¹ over one saddle at one site, by harmonic transition-state theory. Each takes its method's energies, and r²SCAN+rVV10's quantum vibrations of the atoms that the zero-point terms cover, with those under 50 cm⁻¹ raised to that. The spread is that of the methods with dispersion. It isn't the whole error, since tunnelling, other paths, anharmonic motion and the other atoms' entropy are left out. None is given where a barrier is too low for the theory, or from a molecule that the method binds by under 3kT. They haven't been checked against measurements, and aren't rates of growth or etching.", "tables": [{"of": "From the gas over the saddle. It's for a free site and an ideal gas at 1 Torr, and holds while adsorbed molecules mostly desorb again. None is given where they would mostly fill the site.", "rates": [{"celsius": 25, "log10_per_second": {"r²SCAN+rVV10": -16.9, "CCSD(T) on a cluster": -22.0, "HSE06-D3(BJ)": -19.2, "rev-vdW-DF2": -16.4, "RPBE": -25.6, "ωB97M-V on a cluster": -19.9}, "spread_in_decades": 5.6}, {"celsius": 250, "log10_per_second": {"r²SCAN+rVV10": -8.9, "CCSD(T) on a cluster": -11.8, "HSE06-D3(BJ)": -10.2, "rev-vdW-DF2": -8.6, "RPBE": -13.8, "ωB97M-V on a cluster": -10.6}, "spread_in_decades": 3.2}, {"celsius": 600, "log10_per_second": {"r²SCAN+rVV10": -4.5, "CCSD(T) on a cluster": -6.2, "HSE06-D3(BJ)": -5.3, "rev-vdW-DF2": -4.3, "RPBE": -7.4, "ωB97M-V on a cluster": -5.5}, "spread_in_decades": 1.9}]}, {"of": "From the adsorbed complex over the saddle. The molecule can desorb instead, so this doesn't rank gases by how readily they react.", "rates": [{"celsius": 25, "log10_per_second": {"r²SCAN+rVV10": -14.6, "CCSD(T) on a cluster": -18.5, "HSE06-D3(BJ)": -16.4, "rev-vdW-DF2": -12.9, "RPBE": -17.8, "ωB97M-V on a cluster": -16.6}, "spread_in_decades": 5.6}, {"celsius": 250, "log10_per_second": {"r²SCAN+rVV10": -2.9, "CCSD(T) on a cluster": -5.1, "HSE06-D3(BJ)": -3.9, "rev-vdW-DF2": -1.9, "RPBE": -4.7, "ωB97M-V on a cluster": -4.0}, "spread_in_decades": 3.2}, {"celsius": 600, "log10_per_second": {"r²SCAN+rVV10": 3.4, "CCSD(T) on a cluster": 2.1, "HSE06-D3(BJ)": 2.8, "rev-vdW-DF2": 4.0, "RPBE": null, "ωB97M-V on a cluster": 2.7}, "spread_in_decades": 1.9}]}, {"of": "Backwards from the path's end over the saddle.", "rates": [{"celsius": 25, "log10_per_second": {"r²SCAN+rVV10": -7.4, "CCSD(T) on a cluster": -9.4, "HSE06-D3(BJ)": -7.6, "rev-vdW-DF2": -5.5, "RPBE": -6.9, "ωB97M-V on a cluster": -8.4}, "spread_in_decades": 3.9}, {"celsius": 250, "log10_per_second": {"r²SCAN+rVV10": 1.2, "CCSD(T) on a cluster": 0.1, "HSE06-D3(BJ)": 1.1, "rev-vdW-DF2": 2.2, "RPBE": 1.4, "ωB97M-V on a cluster": 0.6}, "spread_in_decades": 2.1}, {"celsius": 600, "log10_per_second": {"r²SCAN+rVV10": 5.7, "CCSD(T) on a cluster": 5.1, "HSE06-D3(BJ)": 5.7, "rev-vdW-DF2": 6.4, "RPBE": 5.9, "ωB97M-V on a cluster": 5.4}, "spread_in_decades": 1.3}]}]}, "notes": ["Where two minima follow each other on the path, the saddle between them wasn't located. They can differ in conformation or in bonding.", "A separate search over sites and conformers found no product of this equation alone that lies more than 0.05 eV below this path's."], "states": {"about": "All of these are r²SCAN+rVV10's, unless a key names another method. An atom's number is its place in the cell, and a bonded neighbour is any atom within about 1.3 times the sum of the covalent radii, which at a saddle can be a mere contact. Energies count from the surface before the step, with any arriving gas far away. An imaginary wavenumber is from DFT's curvature along a direction that the optimiser's model gave, so its size is roughly a lower limit. Stiff vibrations are the harmonic ones above 1300 cm⁻¹, of the atoms around the reacting bonds alone. A slab's gap and edges are those of the whole thin slab at its k-points, surface states and underside included, so they aren't the material's own. Where a molecule has no bound empty level, its LUMO is a state of its box. The dipole is the whole cell's, and is positive where its positive end is on top. Bader's charges are from VASP's smooth valence density, in basins that critic2 found, and in tests lay up to 0.23 e from those of our DFT code (about 6% of Si's, and 10% of H's). ", "in_order": [{"state": "the surface before the step", "is": "a minimum", "lengths_Å": {"Si81–O57": 1.62}, "stiff_vibrations_per_cm": [3503], "bonded_neighbours_Å": {"O57": "Si53 1.62, Si81 1.62", "Si81": "O85 1.62, O78 1.62, O57 1.62, O118 1.63"}, "bader_charges_e": {"O57": -1.63, "Si81": 3.24}, "gap_eV": {"r²SCAN+rVV10": 5.52, "HSE06-D3(BJ)": 6.18}, "band_edges_from_the_vacuum_eV": {"r²SCAN+rVV10": {"highest_filled": -6.13, "lowest_empty": -0.61}, "HSE06-D3(BJ)": {"highest_filled": -6.9, "lowest_empty": -0.72}}, "dipole_e_Å": 1.08, "angles_deg": {"Si81–O57–Si53": 139}}, {"state": "the arriving gas", "is": "a molecule of H₂O", "lengths_Å": {"O120–H121": 0.96}, "stiff_vibrations_per_cm": [1629, 3778, 3882], "bonded_neighbours_Å": {"O120": "H121 0.96, H122 0.96", "H121": "O120 0.96"}, "bader_charges_e": {"O120": -1.25, "H121": 0.62}, "homo_lumo_gap_eV": {"r²SCAN+rVV10": 7.19, "HSE06-D3(BJ)": 7.95}}, {"state": "the adsorbed complex", "is": "a minimum off the path, the lowest that was found with the gas whole, which may lie at another site", "energy_eV": -0.58, "lengths_Å": {"O120–H121": 0.98, "O120–H119": 1.65, "H122–N98": 1.85}, "stiff_vibrations_per_cm": [1702, 3076, 3359, 3528], "bonded_neighbours_Å": {"N98": "H106 1.01, H102 1.02, Si74 1.73", "H119": "O118 1.00", "O120": "H121 0.98, H122 0.98", "H121": "O120 0.98", "H122": "O120 0.98"}, "bader_charges_e": {"N98": -1.6, "H119": 0.68, "O120": -1.32, "H121": 0.64, "H122": 0.65, "sum over the atoms from the gas": -0.03}, "gap_eV": {"r²SCAN+rVV10": 5.52, "HSE06-D3(BJ)": 6.23}, "dipole_e_Å": 0.81}, {"state": "the path's start", "is": "a minimum", "energy_eV": -0.28, "lengths_Å": {"Si81–O120": 4.13, "O57–H121": 4.27, "O120–H121": 0.97, "Si81–O57": 1.62}}, {"state": "intermediate 1", "is": "a minimum", "energy_eV": 0.29, "lengths_Å": {"Si81–O120": 2.1, "O57–H121": 2.42, "O120–H121": 0.97, "Si81–O57": 1.65}}, {"state": "the saddle", "is": "a saddle", "energy_eV": 1.15, "lengths_Å": {"Si81–O120": 1.77, "O57–H121": 1.26, "O120–H121": 1.16, "Si81–O57": 2.04}, "angles_deg": {"H121–O120–Si81": 83, "O57–Si81–O120": 71, "O120–H121–O57": 134, "Si81–O57–H121": 70}, "imaginary_wavenumber_per_cm": 807, "stiff_vibrations_per_cm": [1397, 1918, 2769, 3851], "bonded_neighbours_Å": {"O57": "H121 1.26, Si53 1.62, Si81 2.04", "Si81": "O78 1.63, O85 1.64, O118 1.67, O120 1.77, O57 2.04", "O120": "H122 1.02, H121 1.16, Si81 1.77", "H121": "O120 1.16, O57 1.26"}, "bader_charges_e": {"O57": -1.53, "Si81": 3.24, "O120": -1.44, "H121": 0.64, "sum over the atoms from the gas": -0.12}, "gap_eV": {"r²SCAN+rVV10": 5.44, "HSE06-D3(BJ)": 6.08}, "dipole_e_Å": 1.09}, {"state": "the path's end", "is": "a minimum", "energy_eV": -0.13, "lengths_Å": {"Si81–O120": 1.64, "O57–H121": 0.97, "O120–H121": 1.83, "Si81–O57": 3.11}, "stiff_vibrations_per_cm": [3313, 3525, 3714], "bonded_neighbours_Å": {"O57": "H121 0.97, Si53 1.61", "Si81": "O78 1.61, O85 1.61, O118 1.63, O120 1.64", "O120": "H122 0.99, Si81 1.64", "H121": "O57 0.97"}, "bader_charges_e": {"O57": -1.51, "Si81": 3.24, "O120": -1.5, "H121": 0.69, "sum over the atoms from the gas": -0.13}, "gap_eV": {"r²SCAN+rVV10": 5.47, "HSE06-D3(BJ)": 6.17}, "dipole_e_Å": 1.05}]}, "structures": {"about": "Positions in Å of the reacting groups and the atoms that hold them, with the vacuum along +z. The minima and saddles are r²SCAN+rVV10's. The slab is periodic in its plane, so two bonded atoms may be printed a cell apart.", "the path's start": "Si53 6.35 9.93 11.33; O57 5.35 11.14 11.69; O78 3.80 13.12 12.41; Si81 5.14 12.32 12.78; O85 6.43 13.29 12.85; O118 4.93 11.70 14.29; O120 3.33 9.54 15.25; H121 2.74 9.29 14.53; H122 3.62 10.43 14.98", "the saddle": "Si53 6.34 9.96 11.33; O57 5.27 11.09 11.80; O78 3.81 13.26 12.38; Si81 4.99 12.52 13.22; O85 6.47 13.11 12.85; O118 4.89 13.12 14.77; O120 4.24 11.01 13.77; H121 4.50 10.65 12.69; H122 3.25 11.11 13.97", "the path's end": "Si53 6.33 9.85 11.30; O57 5.15 10.90 11.63; O78 3.72 13.53 12.32; Si81 4.82 13.37 13.48; O85 6.33 13.40 12.92; O118 4.58 14.56 14.57; O120 4.59 11.89 14.16; H121 4.99 11.08 12.57; H122 3.64 11.66 14.22"}, "notes_on_the_results": {"doubts": ["Its top sheet keeps the crystal's tilts. In r²SCAN+rVV10 another pattern of tilts is lower, by 9 meV for each NH₂.", "Intermediate 1 lies 0.57 eV above the path's start. No path up to it was converged, so a higher saddle may lie there."]}, "run_times": ["relaxations with the learned potential PET-MAD and D3(BJ) (119 atoms): 154 s on 8 vCPUs (AMD EPYC).", "search for the lowest product with the learned potential PET-MAD and D3(BJ) (122 atoms): 538 s on 16 vCPUs (AMD EPYC).", "search for the step's paths with the learned potential PET-MAD and D3(BJ) (122 atoms): 3,544 s on 16 vCPUs (AMD EPYC).", "starts for a second search with the learned potential PET-MAD and D3(BJ) (122 atoms): 467 s on 8 vCPUs (AMD EPYC).", "searches for saddles and their ends with a learned potential, and not DFT (122 atoms): 93 s on one shared H100.", "single points on a second search's paths with the learned potential PET-MAD and D3(BJ) (122 atoms): 110 s on 4 vCPUs (Intel Xeon).", "first guesses at the step's saddles with the learned potential PET-MAD and D3(BJ) (122 atoms): 469 s on 16 vCPUs (AMD EPYC).", "relaxations with a learned potential, and not DFT (122 atoms): 55 s on one shared H100.", "checks of the proposed structures with the learned potential PET-MAD and D3(BJ) (122 atoms): 22 s on 8 vCPUs (AMD EPYC).", "single points of a molecule or a capped cluster in HSE06-D3(BJ), ωB97M-V, r²SCAN+rVV10, in a triple-zeta basis, in PySCF, 5 runs (3 to 15 atoms): 12 to 101 s each on 8 vCPUs (AMD EPYC, Intel Xeon).", "CCSD(T) of a molecule or a capped cluster in a triple-zeta basis, with MP2 in a quadruple-zeta one, in PySCF, 2 runs (3 to 12 atoms): 6 to 113 s each on 8 vCPUs (AMD EPYC, Intel Xeon).", "CCSD(T) of a molecule or a capped cluster in a triple-zeta basis, with MP2 in a quadruple-zeta one, in PySCF, 3 runs (15 atoms): 164 to 174 s each on 16 vCPUs (AMD EPYC, Intel Xeon)."]}